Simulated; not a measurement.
{"formula": "Ca3IrIn3Sn2", "space_group": "P-62m", "property": "surface energy and work function", "of": {"face": "(0 0 0 1)", "terminations": ["Ca3Ir, with In3Sn2 at 2.25 Å beneath it as cut", "In3Sn2, with Ca3Ir at 2.25 Å beneath it as cut"]}, "method": {"name": "r²SCAN on a slab", "program": "dft", "known_error": "In our r²SCAN tests, work functions were 0.2 eV too low on average and up to 0.7 (37 faces of 16 crystals), and five elements' mean surface energies within 21% of measurement; compounds' are untested."}, "notes": ["The surface stress is rough: in our test on one face of a metal, it went from 0.8 to 1.9 N/m with the mesh and the thickness.", "The cut breaks 18.0 Ca–In (3.46 to 3.60 Å), 12.0 Ca–Sn (3.24 Å) and 6.0 Ir–In (2.86 Å) bonds per nm², for the two new faces together.", "The slab's two sides differ, so its energy and stress are their means, and any pair of numbers is in the order of the terminations.", "The slab is bare and stoichiometric. A learned potential (PET-OMat) chose its cut and starting positions, from which r²SCAN relaxed it, with its middle held. A reconstruction may have been missed, and no other thickness was tried.", "The values leave out spin–orbit coupling."], "structure": {"cell": {"a": 7.605, "c": 4.499}, "sites": [["Ca", "3f", 0.3979, 0, 0], ["Ir", "1a", 0, 0, 0], ["In", "3g", 0.7676, 0, 0.5], ["Sn", "2d", "1/3", "2/3", 0.5]], "relaxed_in": "r²SCAN", "starting_structure": "a calculated one from the Alexandria database", "slab": {"atoms": 27, "thickness_A": 13.5, "surface_cell": {"a": 7.6, "b": 7.6, "gamma": 120.0}}}, "values": {"mean_surface_energy_J_per_m2": 0.99, "work_function_eV": [2.86, 4.7], "mean_tensile_surface_stress_averaged_over_directions_N_per_m": -0.3, "outer_atoms_move_out_from_slab_middle_A": [{"Ca": 0.12, "Ir": -0.56}, {"In": -0.35, "Sn": 0.3}]}, "ground_state": {"method": "r²SCAN", "program": "dft", "energy_above_hull_meV_per_atom": 30, "magnetic_order": "none"}, "run_times": {"this_property": ["The learned potential PET-OMat, first guess at the structure, which DFT may not use (9 atoms): 11 s on 4 vCPUs (AMD EPYC).", "The learned potential PET-OMat, screening and relaxations of candidate slabs, 3 runs (at most 112 atoms): from 24 s (1 face) to 3.7 min (11 faces) on 16 vCPUs, summing to 4.9 min.", "r²SCAN relaxation in a fixed cell, 4 runs (cell with vacuum): from 45 s (27 atoms, 25 k-points, 5 steps) to 7.6 min (54 atoms, 18 k-points, 6 steps) on 16 vCPUs (Intel Xeon), summing to 11 min.", "r²SCAN single point, 5 runs: from 34 s (27 atoms, 64 k-points, cell with vacuum) to 2.1 min (54 atoms, 39 k-points, cell with vacuum) on 16 vCPUs, summing to 6.5 min.", "r²SCAN single point, 3 runs (9 atoms): from 53 s (960 k-points) to 3.5 min (1,040 k-points) on 4 vCPUs (Intel Xeon), summing to 7.7 min.", "Together these used 6.5 vCPU-hours.", "These runs were for 4 cuts of its faces together."]}}